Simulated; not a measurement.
{"formula": "SnP4", "space_group": "P2_1/c", "property": "electric field gradients and quadrupole couplings", "method": {"name": "r²SCAN", "program": "dft", "known_error": "In our tests on 74 crystals, 83 quadrupole couplings of various elements lay typically 10% from the measured ones, and within 25% four times in five, though small ones can be far off."}, "notes": ["The gradients are for atoms at rest. Vzz is the tensor's principal value of largest size. A site's number counts its element's sites in the structure's order.", "Spin–orbit coupling is left out, which can move the gradients at and beside Sn. In our tests it moved some heavy elements' by next to nothing, and Bi's in Bi₂Se₃ by over half."], "caution": "Some of these results are doubtful; see the notes after them.", "structure": {"cell": {"a": 5.835, "b": 4.794, "c": 8.042, "beta": 96.37}, "sites": [["Sn", "2a", 0, 0, 0], ["P", "4e", 0.2812, 0.2132, 0.7564], ["P", "4e", 0.4082, 0.6121, 0.0995]], "relaxed_in": "r²SCAN", "starting_structure": "a calculated one from the Alexandria database"}, "values": {"sites": {"Sn": {"Vzz_1e21_V_per_m2": 9.1, "asymmetry": 0.58}, "P1": {"Vzz_1e21_V_per_m2": -8.66, "asymmetry": 0.75, "Vzz_axis": "at 85° to its shortest bond (to P)"}, "P2": {"Vzz_1e21_V_per_m2": -6.29, "asymmetry": 0.32, "Vzz_axis": "at 60° to its shortest bond (to P)"}}}, "ground_state": {"method": "r²SCAN", "program": "dft", "energy_above_hull_meV_per_atom": 105, "magnetic_order": "none"}, "notes_on_the_results": {"notes": ["By Löwdin's projections, P1's p orbital along the axis of Vzz holds 1.43 electrons, and the two across it 1.04 each on average; P2's p orbital along the axis of Vzz holds 1.30 electrons, and the two across it 0.99 each on average. These counts move charge from anions to cations, so they compare only between sites with like neighbours, and to about 0.03 electron. In our tests such counts followed large changes of a gradient, but not always those of about 10%.", "At Sn, a coarser mesh of k-points may change the gradient by up to a quarter, or by 0.04 × 10²¹ V/m² where it is small."]}, "run_times": {"this_property": ["r²SCAN single point with electric field gradients, 2 runs (10 atoms): 13 s (840 k-points) and 20 s (1,760 k-points) on 16 vCPUs (AMD EPYC).", "r²SCAN single point (10 atoms, 420 k-points): 10 s on 16 vCPUs (AMD EPYC).", "Together these used 11 vCPU-minutes."]}}